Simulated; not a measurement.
{"material": "P6₃/mmc PtSb(10-10) on P6₄22 TaSi₂(0001)", "family": "joints between two conductors", "design": {"substrate": "TaSi2", "film": "PtSb", "fit": 1}, "method": "One abrupt interface between two stoichiometric slabs in vacuum, at 0 K, with the film strained to the substrate. Indices are on the axes of each space group's standard setting. Each crystal was relaxed beforehand in r²SCAN+rVV10 in VASP. The learned potential PET-MAD ranked its faces and endings, and with D3 chose the arrangement, and but for magnetic metals and some other magnets set the film's thinning and inner displacements and each slab's far face, which DFT holds as they are. r²SCAN+rVV10 in our DFT code (PAW, 480 eV, dipole correction) relaxed up to 6 Å on each side of the interface, and the same atoms of each slab alone, for up to three pairs of endings. The values are those of the pair with the highest work of separation less the cost of its two cuts, which is the potential's less what the bare slabs gain in DFT.", "check_against_measurements": {"summary": "The works were compared with published values for 30 pairs. The 6 pairs of solid elements, whose values rest on estimated surface energies, were 0.27 J/m² off (root mean square), but the 24 of a metal on a carbide, nitride or boride, mostly measured as liquid drops and then raised by 28% (the median by which the solid metals' calculated surface energies exceed their liquids' measured surface tensions), were 1.3 J/m² too high on average, and their differences hardly beat predicting none (1.15 against 1.26 J/m²). The work functions of 41 faces, nearly all of elements, were 0.31 eV off, and 0.11 eV too low on average. Works between other compounds, and the distance, are unchecked. About a fifth of the library was added after this comparison: most of its magnets, ordered alloys and semimetals, every crystal of over 24 atoms, and those with Pr, Nd or a noble gas.", "properties": {"work of separation": {"bar": "missed, with an error in a change of 1.18 J/m², against a bar of 0.45 and 1.44 for predicting no change", "least_change_taken_as_resolved": "1.45 J/m²"}, "contact potential": {"bar": "missed, with an error in a change of 0.41 eV, against a bar of 0.30 and 0.82 for predicting no change", "least_change_taken_as_resolved": "0.45 eV"}}}, "warnings": ["Nothing tests how far the two crystals would react in time, or whether this interface could be grown. Other faces, endings or oxygen contents can give very different values."], "caution": "Some of these results are doubtful; see the notes after them.", "substrate": {"formula": "TaSi2", "space_group": "P6_422", "lattice_lengths_A": [4.767, 4.767, 6.553], "face": "(0001)", "cells_in_the_ending": 1, "outer_planes_before_relaxing": "TaSi₂, TaSi₂ at 2.2 Å", "on_the_relaxed_bare_face": "each element's outermost atom lies at a depth of 0.0 Å for Si and 0.2 Å for Ta", "bare_work_function_eV": 4.24}, "film": {"formula": "PtSb", "space_group": "P6_3/mmc", "lattice_lengths_A": [4.16, 4.16, 5.52], "face": "(10-10)", "cells_in_the_ending": 1, "outer_planes_before_relaxing": "Sb, Pt₂ at 1.2 Å, Sb at 2.4 Å", "on_the_relaxed_bare_face": "each element's outermost atom lies at a depth of 0.0 Å for Sb and 1.2 Å for Pt", "note": "The lattice lengths are the unstrained crystal's, and the bare levels the strained film's.", "bare_work_function_eV": 4.65}, "fit": "6 cells of PtSb(10-10) on 7 of TaSi₂(0001), with [1-210] along [1-100], in 137.8 Å² and 222 atoms; the film is strained by +0.8% and −0.8% in the plane and +0.1% along its normal", "values": {"work_of_separation_J_per_m2": 2.03, "shortest_distance_across_A": 2.3, "contact_potential_eV": 0.41}, "standard_errors": {}, "definitions": {"work_of_separation_J_per_m2": "The energy to part the interface into two relaxed slabs, with the film still strained.", "shortest_distance_across_A": "The shortest distance between an atom of the substrate and one of the film.", "contact_potential_eV": "The film's work function less the substrate's, on the bare faces that join."}, "search": ["the learned potential PET-MAD, with D3's dispersion, relaxed 32 placings, and has a work of separation of 2.06 J/m² for this one", "TaSi₂ ends, before relaxing and in one cell of its face, in TaSi₂, TaSi₂ at 2.2 Å", "PtSb ends, before relaxing and in one cell of its face, in Sb, Pt₂ at 1.2 Å, Sb at 2.4 Å"], "other_endings": [], "bonding": "shortest distance across 2.30 Å (Pt–Si, the film's atom first); contacts within 1.17 times their covalent radii and 0.7 Å of both atoms' shortest: Pt–Si 2.9 per nm² at 2.30–2.31 Å, Sb–Si 7.3 per nm² at 2.55–2.71 Å, Pt–Ta 5.8 per nm² at 2.81–3.28 Å, Sb–Ta 7.3 per nm² at 3.01–3.25 Å", "structure": {"cell_A": [[0.0, 8.257, 0.0], [-16.685, -4.129, 0.0], [0.0, 0.0, 40.32]], "symbols": "Ta Si Si Ta Si Si Ta Si Si Ta Si Si Ta Si Si Ta Si Si Ta Si Si Ta Si Si Ta Si Si Ta Si Si Ta Si Si Ta Si Si Ta Si Si Ta Si Si Ta Si Si Ta Si Si Ta Si Si Ta Si Si Ta Si Si Ta Si Si Ta Si Si Ta Si Si Ta Si Si Ta Si Si Ta Si Si Ta Si Si Ta Si Si Ta Si Si Ta Si Si Ta Si Si Ta Si Si Ta Si Si Ta Si Si Ta Si Si Ta Si Si Ta Si Si Ta Si Si Ta Si Si Ta Si Si Ta Si Si Ta Si Si Ta Si Si Sb Pt Pt Sb Sb Pt Pt Sb Sb Pt Pt Sb Sb Pt Pt Sb Sb Pt Pt Sb Sb Pt Pt Sb Sb Pt Pt Sb Sb Pt Pt Sb Sb Pt Pt Sb Sb Pt Pt Sb Sb Pt Pt Sb Sb Pt Pt Sb Sb Pt Pt Sb Sb Pt Pt Sb Sb Pt Pt Sb Sb Pt Pt Sb Sb Pt Pt Sb Sb Pt Pt Sb Sb Pt Pt Sb Sb Pt Pt Sb Sb Pt Pt Sb Sb Pt Pt Sb Sb Pt Pt Sb Sb Pt Pt Sb", "substrate_atoms": 126, "positions_from_the_learned_potential_A": [[-13.11, 2.06, 7.36], [-15.53, 3.4, 7.25], [-10.69, 0.73, 7.25], [-11.92, 0.0, 9.45], [-11.91, 2.82, 9.46], [-14.3, 1.31, 9.46], [-10.73, 2.06, 11.62], [-13.06, 3.47, 11.62], [-13.16, 0.67, 11.62], [-13.11, 2.06, 13.8], [-15.53, 3.48, 13.79], [-10.69, 0.65, 13.78], [-11.93, -0.02, 15.96], [-11.9, 2.82, 15.96], [-14.32, 1.31, 15.96], [-10.76, 2.05, 18.16], [-13.08, 3.37, 18.15], [-13.14, 0.77, 18.15], [-8.34, 2.06, 7.36], [-10.76, 3.4, 7.25], [-5.93, 0.73, 7.25], [-7.15, 0.0, 9.45], [-7.15, 2.82, 9.46], [-9.54, 1.31, 9.46], [-5.96, 2.06, 11.62], [-8.29, 3.47, 11.62], [-8.39, 0.67, 11.62], [-8.34, 2.06, 13.8], [-10.79, 3.47, 13.79], [-5.91, 0.66, 13.79], [-7.15, -0.01, 15.95], [-7.12, 2.82, 15.96], [-9.59, 1.32, 15.92], [-5.99, 2.04, 18.15], [-8.44, 3.25, 18.05], [-8.45, 0.72, 18.04], [-10.72, -2.06, 7.36], [-13.15, -0.73, 7.25], [-8.31, 4.86, 7.25], [-9.54, 4.13, 9.45], [-9.53, -1.31, 9.46], [-11.92, -2.82, 9.46], [-8.34, 6.19, 11.62], [-10.68, -0.66, 11.62], [-10.78, 4.79, 11.62], [-10.72, -2.07, 13.81], [-13.17, -0.66, 13.8], [-8.28, 4.79, 13.79], [-9.53, 4.13, 15.93], [-9.52, -1.33, 16.0], [-11.91, -2.82, 15.98], [-8.33, -2.05, 18.18], [-10.6, -0.57, 18.13], [-10.82, 4.67, 18.11], [-3.57, 2.06, 7.36], [-6.0, 3.4, 7.25], [-1.16, 0.73, 7.25], [-2.38, 0.0, 9.45], [-2.38, 2.82, 9.46], [-4.77, 1.31, 9.46], [-1.19, 2.06, 11.62], [-3.52, 3.47, 11.62], [-3.63, 0.67, 11.62], [-3.57, 2.06, 13.81], [-6.02, 3.48, 13.78], [-1.13, 0.66, 13.8], [-2.39, 0.01, 15.95], [-2.38, 2.82, 16.0], [-4.8, 1.31, 15.96], [-1.2, 2.05, 18.18], [-3.67, 3.3, 18.15], [-3.67, 0.74, 18.14], [-5.96, 6.19, 7.36], [-8.38, -0.73, 7.25], [-3.54, 4.86, 7.25], [-4.77, 4.13, 9.45], [-4.76, 6.95, 9.46], [-7.15, 5.44, 9.46], [-3.58, 6.19, 11.62], [-5.91, -0.66, 11.62], [-6.01, 4.79, 11.62], [-5.96, 6.19, 13.81], [-8.4, -0.66, 13.8], [-3.52, 4.79, 13.78], [-4.77, 4.13, 15.94], [-4.74, 6.94, 15.96], [-7.16, 5.43, 16.01], [-3.54, 6.22, 18.15], [-5.87, -0.73, 18.14], [-5.86, 4.96, 18.15], [-15.49, -2.06, 7.36], [-1.23, 3.4, 7.25], [-13.08, 4.86, 7.25], [-14.3, 4.13, 9.45], [-14.3, -1.31, 9.46], [-0.0, 1.31, 9.46], [-13.11, -2.06, 11.62], [-15.44, -0.66, 11.62], [-15.55, -3.46, 11.62], [-15.5, -2.06, 13.81], [-1.26, 3.47, 13.79], [-13.05, 4.79, 13.79], [-14.3, 4.14, 15.96], [-14.31, -1.32, 15.98], [-0.02, 1.33, 15.99], [-13.11, -2.06, 18.11], [-15.4, -0.54, 18.11], [-15.62, -3.56, 18.12], [-1.19, 6.19, 7.36], [-3.61, -0.73, 7.25], [-15.46, 0.73, 7.25], [-0.0, 4.13, 9.45], [-16.68, 2.82, 9.46], [-2.38, 5.44, 9.46], [-15.49, 2.06, 11.62], [-1.14, 7.59, 11.62], [-1.24, 4.79, 11.62], [-1.19, 6.19, 13.8], [-3.63, -0.65, 13.79], [-15.44, 0.66, 13.78], [-0.01, 4.12, 15.93], [-16.63, 2.81, 15.92], [-2.42, 5.43, 15.96], [-15.46, 2.08, 18.16], [-1.09, 7.53, 18.05], [-1.09, 5.01, 18.05], [-10.33, 2.09, 33.07], [-11.71, 0.02, 31.84], [-8.96, 0.03, 31.84], [-7.55, 6.22, 30.79], [-10.34, 0.03, 29.52], [-11.73, -2.03, 28.36], [-8.94, -2.03, 28.35], [-7.55, 0.03, 27.16], [-10.33, 2.1, 25.97], [-11.73, 0.01, 24.7], [-8.96, 0.07, 24.8], [-7.59, 6.22, 23.74], [-10.33, 0.01, 22.31], [-11.73, 2.07, 20.93], [-9.02, 2.11, 21.26], [-7.4, 0.02, 20.29], [-4.77, 2.09, 33.07], [-6.15, 0.02, 31.84], [-3.4, 0.03, 31.84], [-1.99, 6.22, 30.79], [-4.77, 0.03, 29.52], [-6.17, 6.22, 28.36], [-3.38, 6.22, 28.35], [-1.99, 0.03, 27.16], [-4.77, 2.1, 25.97], [-6.18, 0.04, 24.81], [-3.37, 0.02, 24.81], [-1.94, 6.21, 23.59], [-4.77, 0.03, 22.5], [-6.14, 2.12, 21.22], [-3.48, 2.09, 21.47], [-2.13, 0.04, 20.29], [-15.89, -2.04, 33.07], [-0.59, 0.02, 31.84], [-14.52, 4.16, 31.84], [-13.11, 2.09, 30.79], [-15.9, 4.16, 29.52], [-0.61, 6.22, 28.36], [-14.5, 2.1, 28.35], [-13.11, 4.16, 27.16], [-15.9, -2.03, 25.97], [-0.58, -0.0, 24.8], [-14.5, 4.18, 24.7], [-13.11, 2.09, 23.49], [-15.89, 4.17, 22.3], [-0.75, 2.07, 21.4], [-15.31, -2.06, 19.87], [-13.17, 4.49, 20.6], [-10.33, -2.04, 33.07], [-11.71, 4.15, 31.84], [-8.96, 4.16, 31.84], [-7.55, 2.09, 30.79], [-10.34, 4.16, 29.52], [-11.73, 2.1, 28.36], [-8.94, 2.1, 28.35], [-7.55, 4.16, 27.16], [-10.33, -2.03, 25.97], [-11.72, 4.18, 24.69], [-8.97, 4.14, 24.8], [-7.6, 2.1, 23.59], [-10.36, 4.2, 22.26], [-10.91, -2.07, 19.87], [-8.79, -2.02, 21.4], [-7.43, 4.2, 20.24], [-4.77, 6.22, 33.07], [-6.15, 4.15, 31.84], [-3.4, 4.16, 31.84], [-1.99, 2.09, 30.79], [-4.77, 4.16, 29.52], [-6.17, 2.1, 28.36], [-3.38, 2.1, 28.35], [-1.99, 4.16, 27.16], [-4.77, 6.22, 25.97], [-6.18, 4.15, 24.82], [-3.37, 4.16, 24.82], [-1.96, 2.09, 23.74], [-4.77, 4.16, 22.5], [-6.06, 6.22, 21.47], [-3.4, 6.2, 21.22], [-2.12, 4.11, 20.24], [-15.89, 2.09, 33.07], [-0.59, 4.15, 31.84], [-14.52, 0.03, 31.84], [-13.11, -2.04, 30.79], [-15.9, 0.03, 29.52], [-0.61, 2.1, 28.36], [-14.5, -2.03, 28.35], [-13.11, 0.03, 27.16], [-15.9, 2.1, 25.97], [-0.58, 4.19, 24.81], [-14.5, 0.01, 24.69], [-13.11, -2.03, 23.5], [-15.88, -0.01, 22.28], [-0.53, 6.21, 21.27], [-14.5, 2.07, 20.92], [-13.07, -0.35, 20.6]], "relaxed_positions_A": [[-13.11, 2.06, 7.36], [-15.53, 3.4, 7.25], [-10.69, 0.73, 7.25], [-11.92, 0.0, 9.45], [-11.91, 2.82, 9.46], [-14.3, 1.31, 9.46], [-10.73, 2.06, 11.62], [-13.06, 3.47, 11.62], [-13.16, 0.67, 11.62], [-13.11, 2.07, 13.78], [-15.55, 3.48, 13.8], [-10.67, 0.65, 13.8], [-11.92, -0.01, 15.99], [-11.91, 2.82, 15.96], [-14.31, 1.32, 15.96], [-10.78, 2.05, 18.15], [-13.07, 3.37, 18.19], [-13.15, 0.77, 18.19], [-8.34, 2.06, 7.36], [-10.76, 3.4, 7.25], [-5.93, 0.73, 7.25], [-7.15, 0.0, 9.45], [-7.15, 2.82, 9.46], [-9.54, 1.31, 9.46], [-5.96, 2.06, 11.62], [-8.29, 3.47, 11.62], [-8.39, 0.67, 11.62], [-8.34, 2.07, 13.8], [-10.8, 3.48, 13.8], [-5.9, 0.65, 13.81], [-7.15, 0.01, 15.99], [-7.14, 2.84, 16.03], [-9.59, 1.33, 15.95], [-6.02, 2.0, 18.17], [-8.54, 3.25, 18.17], [-8.48, 0.75, 18.11], [-10.72, -2.06, 7.36], [-13.15, -0.73, 7.25], [-8.31, 4.86, 7.25], [-9.54, 4.13, 9.45], [-9.53, -1.31, 9.46], [-11.92, -2.82, 9.46], [-8.34, 6.19, 11.62], [-10.68, -0.66, 11.62], [-10.78, 4.79, 11.62], [-10.72, -2.06, 13.81], [-13.17, -0.66, 13.81], [-8.27, 4.79, 13.8], [-9.54, 4.14, 15.95], [-9.53, -1.32, 16.03], [-11.91, -2.82, 16.02], [-8.35, -2.01, 18.22], [-10.62, -0.53, 18.2], [-10.79, 4.62, 18.2], [-3.57, 2.06, 7.36], [-6.0, 3.4, 7.25], [-1.16, 0.73, 7.25], [-2.38, 0.0, 9.45], [-2.38, 2.82, 9.46], [-4.77, 1.31, 9.46], [-1.19, 2.06, 11.62], [-3.52, 3.47, 11.62], [-3.63, 0.67, 11.62], [-3.57, 2.07, 13.81], [-6.02, 3.48, 13.82], [-1.13, 0.66, 13.81], [-2.38, -0.01, 15.99], [-2.37, 2.82, 16.05], [-4.8, 1.32, 15.99], [-1.19, 2.02, 18.22], [-3.71, 3.18, 18.22], [-3.66, 0.73, 18.17], [-5.96, 6.19, 7.36], [-8.38, -0.73, 7.25], [-3.54, 4.86, 7.25], [-4.77, 4.13, 9.45], [-4.76, 6.95, 9.46], [-7.15, 5.44, 9.46], [-3.58, 6.19, 11.62], [-5.91, -0.66, 11.62], [-6.01, 4.79, 11.62], [-5.96, 6.19, 13.81], [-8.4, -0.66, 13.81], [-3.52, 4.78, 13.82], [-4.77, 4.13, 16.01], [-4.74, 6.94, 15.99], [-7.16, 5.44, 16.05], [-3.51, 6.27, 18.17], [-5.88, -0.72, 18.17], [-5.83, 5.08, 18.22], [-15.49, -2.06, 7.36], [-1.23, 3.4, 7.25], [-13.08, 4.86, 7.25], [-14.3, 4.13, 9.45], [-14.3, -1.31, 9.46], [-0.0, 1.31, 9.46], [-13.11, -2.06, 11.62], [-15.44, -0.66, 11.62], [-15.55, -3.46, 11.62], [-15.5, -2.06, 13.81], [-1.26, 3.47, 13.8], [-13.05, 4.79, 13.81], [-14.3, 4.15, 15.99], [-14.31, -1.3, 16.02], [-0.01, 1.33, 16.03], [-13.11, -2.06, 18.16], [-15.43, -0.49, 18.2], [-15.6, -3.59, 18.19], [-1.19, 6.19, 7.36], [-3.61, -0.73, 7.25], [-15.46, 0.73, 7.25], [-0.0, 4.13, 9.45], [-16.68, 2.82, 9.46], [-2.38, 5.44, 9.46], [-15.49, 2.06, 11.62], [-1.14, 7.59, 11.62], [-1.24, 4.79, 11.62], [-1.2, 6.19, 13.8], [-3.63, -0.65, 13.81], [-15.42, 0.65, 13.8], [-0.0, 4.12, 15.95], [-16.64, 2.8, 15.95], [-2.39, 5.42, 16.03], [-15.43, 2.09, 18.15], [-1.05, 7.51, 18.12], [-1.0, 5.02, 18.17], [-10.33, 2.08, 33.2], [-11.71, 0.01, 31.98], [-8.96, 0.01, 31.97], [-7.55, 6.21, 30.93], [-10.33, 0.02, 29.66], [-11.73, -2.05, 28.49], [-8.94, -2.05, 28.49], [-7.55, 0.02, 27.29], [-10.33, 2.08, 26.11], [-11.74, -0.01, 24.83], [-8.98, 0.05, 24.92], [-7.62, 6.2, 23.85], [-10.32, -0.03, 22.42], [-11.71, 2.09, 21.13], [-8.97, 2.02, 21.43], [-7.37, -0.02, 20.33], [-4.77, 2.08, 33.2], [-6.15, 0.01, 31.98], [-3.39, 0.01, 31.97], [-1.99, 6.21, 30.93], [-4.77, 0.02, 29.66], [-6.17, 6.21, 28.49], [-3.38, 6.21, 28.49], [-1.99, 0.02, 27.29], [-4.77, 2.08, 26.11], [-6.18, 0.03, 24.94], [-3.36, 0.01, 24.94], [-1.96, 6.2, 23.71], [-4.77, 0.01, 22.63], [-6.12, 2.1, 21.28], [-3.45, 2.05, 21.65], [-2.17, 0.04, 20.33], [-15.89, -2.05, 33.2], [-0.59, 0.01, 31.98], [-14.52, 4.14, 31.97], [-13.11, 2.08, 30.93], [-15.9, 4.14, 29.66], [-0.6, 6.21, 28.49], [-14.5, 2.08, 28.49], [-13.11, 4.15, 27.29], [-15.89, -2.05, 26.11], [-0.56, -0.01, 24.92], [-14.49, 4.17, 24.83], [-13.11, 2.08, 23.63], [-15.9, 4.19, 22.42], [-0.73, 2.12, 21.47], [-15.33, -2.05, 19.89], [-13.2, 4.46, 20.61], [-10.33, -2.05, 33.2], [-11.71, 4.14, 31.98], [-8.96, 4.14, 31.97], [-7.55, 2.08, 30.93], [-10.33, 4.14, 29.66], [-11.73, 2.08, 28.49], [-8.94, 2.08, 28.49], [-7.55, 4.15, 27.29], [-10.33, -2.05, 26.11], [-11.72, 4.19, 24.77], [-8.98, 4.1, 24.93], [-7.58, 2.09, 23.71], [-10.31, 4.14, 22.39], [-10.9, -2.06, 19.89], [-8.81, -2.09, 21.47], [-7.3, 4.2, 20.19], [-4.77, 6.21, 33.2], [-6.15, 4.14, 31.98], [-3.39, 4.14, 31.97], [-1.99, 2.08, 30.93], [-4.77, 4.14, 29.66], [-6.17, 2.08, 28.49], [-3.38, 2.08, 28.49], [-1.99, 4.15, 27.29], [-4.77, 6.21, 26.11], [-6.18, 4.15, 24.94], [-3.37, 4.14, 24.94], [-1.92, 2.09, 23.85], [-4.77, 4.14, 22.62], [-6.08, 6.23, 21.65], [-3.42, 6.18, 21.28], [-2.24, 4.08, 20.19], [-15.89, 2.08, 33.2], [-0.59, 4.14, 31.98], [-14.52, 0.01, 31.97], [-13.11, -2.05, 30.93], [-15.9, 0.02, 29.66], [-0.6, 2.08, 28.49], [-14.5, -2.05, 28.49], [-13.11, 0.02, 27.29], [-15.89, 2.08, 26.11], [-0.57, 4.19, 24.93], [-14.51, -0.02, 24.78], [-13.11, -2.05, 23.57], [-15.92, 0.02, 22.4], [-0.57, 6.27, 21.44], [-14.51, 2.05, 21.12], [-13.03, -0.32, 20.61]], "largest_force_eV_per_A": 0.07}, "notes_on_the_results": {"warnings": ["The joined cell has rearranged, moving an atom of Pt in PtSb by 1.6 Å, and another search could end elsewhere."]}, "run_times": ["structure search with the learned potential PET-MAD and D3 (222 atoms): 560 s on 16 vCPUs (AMD EPYC).", "r²SCAN+rVV10 relaxation of a slab in our DFT code, 3 runs (96 to 222 atoms): 113 to 1,113 s each on 16 vCPUs (Intel Xeon).", "r²SCAN+rVV10 single point of a slab in our DFT code, 3 runs (96 to 222 atoms): 117 to 765 s each on 16 vCPUs (Intel Xeon)."]}